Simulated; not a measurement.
{"formula": "GaNb4Se8", "space_group": "F-43m", "property": "vacancy", "of": {"defect": "Nb vacancy", "charge": 0}, "method": {"name": "r²SCAN supercell, relaxed in a fixed cell", "program": "dft", "known_error": "In 25 pure metals the vacancy's energy was 0.3 eV from the measured one on average and up to 1.1 eV off; no alloy or metallic compound was checked, and of magnetic compounds only two oxides, whose O vacancies were 0.3 and 0.9 eV too high."}, "caution": "The crystal's structure or ground state is in some doubt; see the notes after the results.", "structure": {"cell": {"a": 10.492}, "sites": [["Ga", "4a", 0, 0, 0], ["Nb", "16e", 0.3973, 0.3973, 0.3973], ["Se", "16e", 0.134, 0.134, 0.134], ["Se", "16e", 0.6343, 0.6343, 0.6343]], "relaxed_in": "r²SCAN", "starting_structure": "a measured one from the Crystallography Open Database"}, "values": {"formation_energy_with_its_atom_put_in_its_element_eV": null, "element_as": null, "change_of_net_moment_muB": null}, "ground_state": {"method": "r²SCAN", "program": "dft", "energy_above_hull_meV_per_atom": 10, "magnetic_order": "ferromagnetic", "kind_of_order_is_decided_in_this_method": false}, "notes_on_the_results": {"notes": ["Its energy isn't settled. The crystal itself has a lower form, into which the defect lets it relax. With the atom put back, the supercell of 52 atoms relaxes to 9 meV per atom under the crystal, or 0.47 eV in all. There Nb has moved furthest, by 0.13 Å, and to within 0.1 Å the space group is R3m. In a metal, so small a gain may come from the sampling of k-points. In a supercell of 52 atoms that repeats every 10.5 Å, the calculation gave 2.86 eV for the vacancy, against bcc Nb (space group Im-3m). The vacancy is set against the supercell relaxed without it, which lies 0.47 eV under the undistorted crystal. The cell's net moment changed by +2.64 μB. A lone vacancy's energy in this crystal may be very different, so nothing here counts as a value. A learned potential (PET-OMat) gave DFT its first guess.", "The remaining notes are on the crystal's structure and ground state.", "The magnetic order is undecided, since the lowest states are too close to rank with confidence. DFT often gives a metal weak moments that the real one lacks, so this one's may not be real."]}, "run_times": {"this_property": ["The learned potential PET-OMat, relaxations of a supercell with a vacancy (51 atoms, 1 defect position): 64 s on 16 vCPUs (AMD EPYC).", "r²SCAN relaxation in a fixed cell, 2 runs (3×3×3 k-mesh, spin-polarised): 2.8 min (52 atoms, 6 steps) and 3.8 min (51 atoms, 8 steps) on 16 vCPUs (AMD EPYC).", "r²SCAN single point, 5 runs (spin-polarised): from 13 s (13 atoms, 8×8×8 k-mesh) to 3.9 min (51 atoms, 128 k-points) on 16 vCPUs (AMD EPYC), summing to 10 min.", "r²SCAN single point (13 atoms, 108 k-points, spin-polarised): 20 s on 4 vCPUs (AMD EPYC).", "Together these used 4.8 vCPU-hours.", "Its runs, timed or not, include those on the perfect crystal, but not any shared ones behind its element's energy."]}}